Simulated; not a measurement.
{"material": "ZrAl₃ on InGaAs₂(001)", "family": "metallic compounds on III–V and II–VI semiconductors", "design": {"semiconductor": "InGaAs2", "face": "(001)", "contact": "ZrAl3"}, "name": "ZrAl₃ on InGaAs₂(001)", "semiconductor": "InGaAs2", "semiconductor_face": "(001)", "contact": "ZrAl3", "contact_structure": "relaxed from COD 2100751", "contact_space_group": "I4/mmm", "spin": "none, so any magnetic order is left out", "terminating_element": null, "segregated_element": null, "method": "Periodic cells of alternating semiconductor and contact, each with two interfaces and its own orientation of the contact, which takes the strain. The learned potential PET-MAD chose each cell's endings and arrangement. Our DFT code then relaxed all but the semiconductor's middle in r²SCAN (PAW, 480 eV). A barrier joins r²SCAN's Fermi level to the bulk's HSE06 band edges through the electrostatic potential in that middle, with spin–orbit coupling in the valence edge. It and the interface energy are means of the cell's two interfaces. The interface energy is against the bulk semiconductor and the strained contact, whose strain energy is the learned potential's, at the chemical potentials given, which are in the middle of any range that is left free, and against the pure element for any added atoms. That with no reservoir has each cell at the potentials that favour it least, of those that the two crystals allow with the difference between the two mixed elements held as given. A relaxation has settled once its forces are under 0.12 eV/Å and the next step promises under 0.03 eV, or once they are under 0.35 eV/Å and two steps have gained under 0.03 eV.", "check_against_measurements": {"summary": "This method failed its comparison with measurements on such contacts. Against 47 published barriers of cleanly laid contacts on III–V crystals, nearly all pure metals and two on an antimony-covered face, it was 0.30 eV off (root mean square), and 0.19 eV too low on average. The difference between two contacts on one crystal was 0.22 eV off, which is worse than the 0.17 eV of predicting none, though the difference between two semiconductors under one metal did beat that. These compounds, the ordered alloys and interface energies are unchecked. So these values are this method's, and aren't known to be a real contact's.", "properties": {}}, "notes": ["arsenic's chemical potential is against its layers as r²SCAN relaxed them, which lie much further apart than in grey arsenic", "every interface is clean and at 0 K; the search lets the outer 3 to 4 Å of each crystal mix, which for a reactive metal can take up most or all of the contact, as that may be only 11 Å thick", "the search is short and can miss the lowest arrangement, and the barriers have no image lowering or band bending", "the k-mesh is shifted to leave out the zone's centre, so states at a band's very edge aren't sampled; a negative barrier means that the Fermi level lies in the band, and its size is rough", "VASP supplied the band edges' small steps from the k-mesh to the true extrema, and the spin–orbit shift", "the two mixed elements' chemical potentials differ as the energies of formation of InAs and GaAs do, or as nearly as the contact allows", "InGaAs₂ is an ordered crystal, which stands for the alloy with equal parts"], "caution": "Some of these results are doubtful; see the notes after them.", "electron_barrier_eV": -0.18, "hole_barrier_eV": 0.7, "hse06_band_gap_eV": 0.52, "interface_energy_J_per_m2": 0.74, "interface_energy_with_no_reservoir_J_per_m2": 1.44, "values_are": "means over the cells", "cells_without_a_result": 0, "barrier_standard_error_eV": 0.12, "barrier_standard_error_is": "from the difference between a cell's two interfaces", "chemical_potentials_against_the_elements_eV": {"In": -0.36, "Ga": -0.49, "As": -0.36, "Zr": -1.06, "Al": -0.35}, "cells": [{"contact_face": "(001)", "contact_strains_percent": [3.9, 3.8], "area_angstrom2": 69.0, "formula": "Al40As36Ga16In16Zr17", "electron_barrier_eV": -0.1, "hole_barrier_eV": 0.62, "interface_energy_J_per_m2": 0.56, "rough_electron_barriers_at_the_semiconductors_upper_and_lower_faces_from_the_field_in_its_middle_eV": [-0.33, 0.14], "k_mesh": [4, 4, 1], "largest_force_eV_per_angstrom": 0.101, "relaxation_settled": true, "thickest_mixed_layer_angstrom": 0.2, "contact_atoms": 57, "contact_atoms_over_3.6_angstrom_from_the_semiconductors": 40, "structure_from_the_learned_potential": {"lattice_angstrom": [[8.308, 0.0, 0.0], [0.0, 8.308, 0.0], [0.011, -0.015, 40.427]], "species": ["Al", "Al", "Al", "Al", "Al", "Al", "Al", "Al", "Zr", "Zr", "Zr", "Zr", "Al", "Al", "Al", "Al", "As", "As", "As", "As", "In", "In", "In", "In", "As", "As", "As", "As", "Ga", "Ga", "Ga", "Ga", "As", "As", "As", "As", "In", "In", "In", "In", "As", "As", "As", "As", "Ga", "Ga", "Ga", "Ga", "As", "As", "As", "As", "In", "In", "In", "In", "As", "As", "As", "As", "Ga", "Ga", "Ga", "Ga", "As", "As", "As", "As", "In", "In", "In", "In", "As", "As", "As", "As", "Ga", "Ga", "Ga", "Ga", "Zr", "As", "As", "As", "As", "Al", "Al", "Zr", "Zr", "Zr", "Zr", "Al", "Al", "Al", "Al", "Al", "Al", "Al", "Al", "Al", "Al", "Zr", "Zr", "Zr", "Zr", "Al", "Al", "Al", "Al", "Al", "Al", "Al", "Al", "Al", "Al", "Al", "Al", "Al", "Al", "Al", "Al", "Zr", "Zr", "Zr", "Zr"], "cartesian_positions_angstrom": [[2.066, 8.312, -15.911], [6.22, 8.312, -15.911], [6.221, 4.157, -15.91], [2.066, 4.157, -15.91], [8.296, 6.234, -15.893], [4.142, 6.234, -15.893], [4.142, 2.08, -15.893], [8.296, 2.08, -15.893], [8.301, 8.31, -13.893], [4.147, 4.156, -13.893], [4.147, 8.31, -13.893], [8.301, 4.156, -13.893], [6.224, 6.235, -13.838], [2.07, 6.235, -13.838], [6.224, 2.081, -13.838], [2.07, 2.081, -13.838], [6.223, 8.31, -11.993], [2.069, 4.156, -11.993], [6.223, 4.156, -11.993], [2.069, 8.31, -11.993], [6.235, 2.078, -10.258], [2.08, 2.078, -10.258], [6.235, 6.232, -10.258], [2.08, 6.232, -10.258], [8.312, 2.083, -8.669], [4.157, 2.083, -8.669], [4.157, 6.237, -8.669], [8.311, 6.237, -8.669], [0.004, 0.006, -7.29], [8.312, 4.16, -7.289], [4.158, 0.006, -7.29], [4.158, 4.16, -7.29], [6.235, 8.308, -5.928], [6.235, 4.154, -5.928], [2.081, 0.0, -5.928], [2.081, 4.154, -5.928], [6.231, 6.231, -4.323], [6.231, 2.077, -4.323], [2.077, 6.231, -4.323], [2.077, 2.077, -4.323], [0.0, 6.231, -2.726], [8.308, 2.077, -2.726], [4.154, 6.231, -2.726], [4.154, 2.077, -2.726], [0.0, 0.0, -1.363], [8.308, 4.154, -1.363], [4.154, 0.0, -1.363], [4.154, 4.154, -1.363], [6.231, 8.308, 0.0], [6.231, 4.154, 0.0], [2.077, 0.0, 0.0], [2.077, 4.154, 0.0], [6.231, 6.231, 1.597], [6.231, 2.077, 1.597], [2.077, 6.231, 1.597], [2.077, 2.077, 1.597], [0.0, 6.231, 3.195], [8.308, 2.077, 3.195], [4.154, 6.231, 3.195], [4.154, 2.077, 3.195], [0.0, 0.0, 4.557], [8.308, 4.154, 4.557], [4.154, 0.0, 4.557], [4.154, 4.154, 4.557], [6.238, 8.31, 5.942], [6.238, 4.142, 5.941], [2.07, 0.001, 5.941], [2.07, 4.142, 5.942], [6.339, 6.226, 7.51], [1.961, 6.227, 7.51], [2.035, 2.072, 7.541], [6.266, 2.073, 7.543], [4.15, 6.216, 9.008], [4.15, 2.06, 9.121], [8.306, 2.067, 9.193], [8.305, 6.221, 9.247], [4.161, 4.355, 10.485], [4.159, 8.082, 10.481], [0.001, 0.023, 10.579], [0.0, 4.108, 10.578], [4.148, 2.066, 11.856], [2.053, 8.3, 12.083], [2.051, 4.142, 12.084], [6.257, 8.299, 12.084], [6.259, 4.137, 12.084], [-0.002, 4.136, 14.059], [-0.001, -0.004, 14.058], [2.066, 6.22, 14.059], [6.239, 6.22, 14.059], [6.253, 2.063, 14.14], [2.049, 2.066, 14.144], [4.152, 4.13, 14.164], [4.152, 0.003, 14.167], [-0.002, 6.219, 16.093], [4.153, 6.219, 16.11], [-0.002, 2.066, 16.113], [6.22, 4.152, 16.124], [2.082, 4.153, 16.124], [2.082, 8.287, 16.124], [6.22, 8.286, 16.124], [4.152, 2.066, 16.157], [2.078, 6.219, 18.082], [2.067, 2.064, 18.1], [6.233, 6.219, 18.082], [6.244, 2.064, 18.1], [4.156, 4.139, 18.274], [4.156, 8.299, 18.275], [0.002, 4.147, 18.286], [0.002, 8.291, 18.285], [4.154, 6.221, 20.319], [4.155, 2.068, 20.324], [0.0, 6.222, 20.322], [0.0, 2.067, 20.326], [2.077, 4.144, 20.323], [2.077, 8.294, 20.324], [6.229, 4.144, 20.323], [6.229, 8.294, 20.323], [2.077, 6.221, 22.373], [2.077, 2.067, 22.372], [6.231, 6.221, 22.372], [6.231, 2.067, 22.372], [4.154, 4.144, 22.556], [4.154, 8.297, 22.556], [0.0, 4.144, 22.556], [0.0, 8.296, 22.556]]}, "structure_relaxed_in_r2scan": {"lattice_angstrom": [[8.308, 0.0, 0.0], [0.0, 8.308, 0.0], [0.007, -0.014, 40.506]], "species": ["Al", "Al", "Al", "Al", "Al", "Al", "Al", "Al", "Zr", "Zr", "Zr", "Zr", "Al", "Al", "Al", "Al", "As", "As", "As", "As", "In", "In", "In", "In", "As", "As", "As", "As", "Ga", "Ga", "Ga", "Ga", "As", "As", "As", "As", "In", "In", "In", "In", "As", "As", "As", "As", "Ga", "Ga", "Ga", "Ga", "As", "As", "As", "As", "In", "In", "In", "In", "As", "As", "As", "As", "Ga", "Ga", "Ga", "Ga", "As", "As", "As", "As", "In", "In", "In", "In", "As", "As", "As", "As", "Ga", "Ga", "Ga", "Ga", "Zr", "As", "As", "As", "As", "Al", "Al", "Zr", "Zr", "Zr", "Zr", "Al", "Al", "Al", "Al", "Al", "Al", "Al", "Al", "Al", "Al", "Zr", "Zr", "Zr", "Zr", "Al", "Al", "Al", "Al", "Al", "Al", "Al", "Al", "Al", "Al", "Al", "Al", "Al", "Al", "Al", "Al", "Zr", "Zr", "Zr", "Zr"], "cartesian_positions_angstrom": [[2.069, 8.306, -15.934], [6.225, 8.306, -15.934], [6.225, 4.162, -15.934], [2.069, 4.162, -15.934], [8.301, 6.234, -15.921], [4.147, 6.234, -15.923], [4.147, 2.08, -15.926], [8.301, 2.08, -15.926], [8.302, 8.316, -13.908], [4.148, 4.158, -13.906], [4.148, 8.311, -13.906], [8.302, 4.153, -13.908], [6.227, 6.234, -13.914], [2.07, 6.234, -13.914], [6.223, 2.08, -13.916], [2.074, 2.08, -13.916], [6.226, 8.31, -11.994], [2.071, 4.159, -11.994], [6.225, 4.159, -11.994], [2.071, 8.31, -11.994], [6.232, 2.08, -10.271], [2.077, 2.08, -10.271], [6.232, 6.234, -10.27], [2.077, 6.234, -10.27], [8.309, 2.08, -8.644], [4.154, 2.08, -8.645], [4.154, 6.234, -8.644], [8.309, 6.234, -8.644], [0.001, 0.003, -7.283], [8.309, 4.157, -7.283], [4.155, 0.003, -7.284], [4.155, 4.157, -7.284], [6.232, 8.309, -5.91], [6.232, 4.154, -5.91], [2.078, 0.0, -5.91], [2.078, 4.154, -5.91], [6.231, 6.231, -4.323], [6.231, 2.077, -4.323], [2.077, 6.231, -4.323], [2.077, 2.077, -4.323], [0.0, 6.231, -2.726], [8.308, 2.077, -2.726], [4.154, 6.231, -2.726], [4.154, 2.077, -2.726], [0.0, 0.0, -1.363], [8.308, 4.154, -1.363], [4.154, 0.0, -1.363], [4.154, 4.154, -1.363], [6.231, 8.308, 0.0], [6.231, 4.154, 0.0], [2.077, 0.0, 0.0], [2.077, 4.154, 0.0], [6.231, 6.231, 1.597], [6.231, 2.077, 1.597], [2.077, 6.231, 1.597], [2.077, 2.077, 1.597], [0.0, 6.231, 3.195], [8.308, 2.077, 3.195], [4.154, 6.231, 3.195], [4.154, 2.077, 3.195], [0.0, 0.0, 4.557], [8.308, 4.154, 4.557], [4.154, 0.0, 4.557], [4.154, 4.154, 4.557], [6.237, 8.315, 5.928], [6.237, 4.14, 5.928], [2.071, 0.007, 5.928], [2.071, 4.14, 5.928], [6.342, 6.227, 7.497], [1.962, 6.227, 7.496], [2.034, 2.073, 7.541], [6.271, 2.073, 7.541], [4.152, 6.223, 8.992], [4.152, 2.07, 9.088], [8.307, 2.069, 9.187], [8.306, 6.223, 9.228], [4.155, 4.338, 10.456], [4.154, 8.107, 10.456], [-0.001, 0.014, 10.586], [-0.001, 4.123, 10.586], [4.153, 2.067, 11.901], [2.055, 8.307, 12.111], [2.056, 4.138, 12.111], [6.251, 8.306, 12.112], [6.251, 4.136, 12.111], [-0.0, 4.134, 14.106], [-0.001, -0.001, 14.105], [2.051, 6.221, 14.07], [6.257, 6.22, 14.071], [6.215, 2.068, 14.116], [2.092, 2.067, 14.116], [4.154, 4.156, 14.172], [4.154, -0.022, 14.171], [-0.0, 6.221, 16.093], [4.154, 6.221, 16.084], [-0.0, 2.066, 16.066], [6.221, 4.147, 16.124], [2.087, 4.147, 16.124], [2.087, 8.294, 16.124], [6.221, 8.294, 16.124], [4.153, 2.066, 16.162], [2.074, 6.221, 18.066], [2.078, 2.067, 18.093], [6.234, 6.221, 18.066], [6.23, 2.066, 18.092], [4.154, 4.144, 18.274], [4.154, 8.297, 18.274], [-0.0, 4.144, 18.289], [-0.0, 8.297, 18.289], [4.154, 6.22, 20.341], [4.153, 2.066, 20.334], [-0.001, 6.22, 20.343], [-0.0, 2.066, 20.317], [2.081, 4.141, 20.346], [2.081, 8.3, 20.346], [6.227, 4.141, 20.346], [6.227, 8.3, 20.346], [2.075, 6.22, 22.472], [2.078, 2.066, 22.466], [6.233, 6.22, 22.472], [6.229, 2.066, 22.465], [4.154, 4.143, 22.563], [4.154, 8.297, 22.563], [-0.0, 4.141, 22.561], [-0.0, 8.299, 22.561]]}}, {"contact_face": "(001)", "contact_strains_percent": [3.9, 3.8], "area_angstrom2": 86.3, "formula": "Al65As45Ga20In20Zr28", "electron_barrier_eV": -0.27, "hole_barrier_eV": 0.79, "interface_energy_J_per_m2": 0.91, "rough_electron_barriers_at_the_semiconductors_upper_and_lower_faces_from_the_field_in_its_middle_eV": [-0.32, -0.22], "k_mesh": [4, 4, 1], "largest_force_eV_per_angstrom": 0.102, "relaxation_settled": true, "thickest_mixed_layer_angstrom": 0.7, "contact_atoms": 93, "contact_atoms_over_3.6_angstrom_from_the_semiconductors": 72, "structure_from_the_learned_potential": {"lattice_angstrom": [[4.154, 8.308, 0.0], [-8.308, 4.154, 0.0], [-1.585, 4.565, 44.536]], "species": ["Al", "Al", "Al", "Al", "Al", "Al", "Al", "Al", "Al", "Al", "Al", "Al", "Al", "Al", "Al", "Zr", "Zr", "Zr", "Zr", "Zr", "As", "As", "As", "As", "As", "Zr", "As", "In", "In", "In", "In", "In", "As", "As", "As", "As", "As", "Ga", "Ga", "Ga", "Ga", "Ga", "As", "As", "As", "As", "As", "In", "In", "In", "In", "In", "As", "As", "As", "As", "As", "Ga", "Ga", "Ga", "Ga", "Ga", "As", "As", "As", "As", "As", "In", "In", "In", "In", "In", "As", "As", "As", "As", "As", "Ga", "Ga", "Ga", "Ga", "Ga", "As", "As", "As", "As", "As", "In", "In", "In", "In", "In", "As", "As", "As", "As", "As", "Ga", "Ga", "Zr", "Ga", "Ga", "Ga", "Zr", "As", "As", "As", "As", "Zr", "Al", "Zr", "Zr", "Zr", "Zr", "Al", "Al", "Al", "Al", "Al", "Al", "Al", "Al", "Al", "Al", "Al", "Al", "Al", "Al", "Zr", "Zr", "Zr", "Zr", "Zr", "Al", "Al", "Al", "Al", "Al", "Al", "Al", "Al", "Al", "Al", "Al", "Al", "Al", "Al", "Al", "Al", "Al", "Al", "Al", "Al", "Zr", "Zr", "Zr", "Zr", "Zr", "Al", "Al", "Al", "Al", "Al", "Al", "Al", "Al", "Al", "Al", "Zr", "Zr", "Zr", "Zr", "Zr", "Al", "Al", "Al", "Al", "Al"], "cartesian_positions_angstrom": [[-1.763, 5.196, -16.196], [1.361, 4.797, -16.221], [-4.55, 5.688, -16.148], [-1.331, 8.306, -16.166], [1.76, 7.873, -16.198], [-2.119, 2.411, -16.126], [-5.002, 2.815, -16.157], [0.843, 2.023, -16.194], [-3.714, 11.552, -16.156], [-4.116, 8.65, -16.157], [-0.011, 6.49, -14.763], [-3.34, 3.964, -14.174], [-5.677, 7.437, -14.255], [-2.515, 9.912, -14.123], [-0.842, 0.864, -14.244], [-2.804, 6.891, -13.929], [-0.241, 3.754, -13.893], [-6.326, 4.656, -13.903], [2.872, 6.244, -13.912], [0.366, 9.18, -13.82], [-4.904, 2.919, -12.47], [-3.805, 11.664, -12.13], [1.903, 4.445, -12.024], [-1.858, 8.306, -11.848], [-2.004, 4.467, -11.945], [0.049, 6.409, -11.927], [2.076, 8.316, -11.805], [-6.186, 6.017, -11.032], [-2.093, 10.417, -10.209], [-2.015, 2.286, -10.261], [-2.28, 6.321, -9.992], [2.22, 6.179, -9.941], [0.205, 2.083, -8.883], [-0.047, 6.236, -8.602], [-4.471, 6.238, -8.734], [-4.118, 2.108, -8.666], [-4.038, 10.359, -8.458], [-4.159, 4.191, -7.304], [-4.191, 8.219, -7.216], [0.026, 0.126, -7.314], [0.004, 4.05, -7.352], [0.026, 8.362, -7.268], [-6.223, 4.166, -5.931], [2.033, 4.147, -5.916], [2.109, 8.323, -5.939], [-2.068, 4.152, -5.961], [-2.068, 8.295, -5.928], [-2.077, 10.385, -4.323], [-6.231, 6.231, -4.323], [2.077, 6.231, -4.323], [-2.077, 2.077, -4.323], [-2.077, 6.231, -4.323], [-4.154, 2.077, -2.726], [-4.154, 6.231, -2.726], [-4.154, 10.385, -2.726], [0.0, 2.077, -2.726], [0.0, 6.231, -2.726], [-4.154, 4.154, -1.363], [-4.154, 8.308, -1.363], [0.0, 0.0, -1.363], [0.0, 4.154, -1.363], [0.0, 8.308, -1.363], [-6.231, 4.154, 0.0], [2.077, 4.154, 0.0], [2.077, 8.308, 0.0], [-2.077, 4.154, 0.0], [-2.077, 8.308, 0.0], [-2.077, 10.385, 1.597], [-6.231, 6.231, 1.597], [2.077, 6.231, 1.597], [-2.077, 2.077, 1.597], [-2.077, 6.231, 1.597], [-4.154, 2.077, 3.195], [-4.154, 6.231, 3.195], [-4.154, 10.385, 3.195], [0.0, 2.077, 3.195], [0.0, 6.231, 3.195], [-4.154, 4.154, 4.557], [-4.154, 8.308, 4.557], [0.0, 0.0, 4.557], [0.0, 4.154, 4.557], [0.0, 8.308, 4.557], [-6.216, 4.202, 5.943], [2.088, 4.181, 5.94], [2.077, 8.283, 5.922], [-2.098, 4.211, 5.941], [-2.08, 8.311, 5.944], [-2.152, 2.083, 7.433], [-6.12, 6.282, 7.551], [-2.043, 10.432, 7.504], [2.138, 6.249, 7.565], [-2.099, 6.268, 7.584], [-0.023, 1.863, 8.904], [0.024, 6.357, 9.172], [-4.109, 9.744, 9.111], [-0.018, 10.054, 9.218], [-4.095, 6.125, 9.287], [-0.006, 4.103, 9.908], [-4.049, 3.94, 10.327], [-2.126, 9.967, 10.912], [-0.287, 7.637, 11.351], [-5.017, 10.232, 11.386], [-3.687, 7.32, 11.501], [0.02, 1.868, 11.576], [-1.886, 3.918, 11.658], [-6.317, 8.02, 11.657], [2.153, 8.423, 11.677], [-6.277, 4.184, 11.697], [-1.977, 8.181, 13.626], [-2.596, 5.334, 13.649], [-5.474, 5.958, 13.663], [-2.652, 2.194, 13.68], [-4.321, 11.64, 13.696], [0.307, 4.764, 13.705], [-5.589, 2.764, 13.724], [-4.908, 8.805, 13.796], [0.932, 7.632, 13.792], [0.079, 1.985, 14.291], [-4.072, 4.059, 15.629], [2.148, 6.14, 15.711], [-0.296, 9.415, 15.705], [-0.818, 6.515, 15.711], [-3.184, 9.901, 15.716], [-3.686, 7.012, 15.714], [-1.275, 3.696, 15.789], [-6.867, 4.412, 15.788], [-6.529, 7.49, 15.808], [2.533, 8.949, 15.824], [0.474, 4.918, 17.725], [-1.988, 8.211, 17.68], [-4.466, 11.508, 17.73], [-2.857, 2.396, 17.716], [-5.291, 5.721, 17.708], [-2.424, 5.31, 17.911], [-4.899, 8.632, 17.911], [0.913, 7.793, 17.922], [-1.57, 11.116, 17.919], [0.082, 1.982, 17.856], [-1.171, 3.635, 19.944], [-3.657, 6.97, 19.945], [2.159, 6.135, 19.95], [-0.336, 9.454, 19.947], [-6.977, 4.482, 19.944], [-0.758, 6.554, 19.95], [-3.235, 9.865, 19.95], [2.581, 9.042, 19.946], [-4.072, 4.059, 19.948], [-6.57, 7.38, 19.943], [0.494, 4.886, 22.012], [-1.996, 8.212, 22.028], [-4.485, 11.533, 22.022], [-2.828, 2.396, 22.024], [-5.322, 5.716, 22.023], [-2.415, 5.303, 22.18], [-4.902, 8.624, 22.18], [0.911, 7.797, 22.178], [-1.578, 11.118, 22.176], [0.08, 1.976, 22.182], [2.162, 6.128, 24.146], [-0.342, 9.466, 24.164], [-6.973, 4.456, 24.165], [-1.168, 3.643, 24.152], [-3.658, 6.962, 24.153], [-6.567, 7.378, 24.149], [-0.748, 6.548, 24.15], [-3.231, 9.88, 24.166], [2.576, 9.041, 24.152], [-4.083, 4.05, 24.167], [-4.91, 8.612, 26.138], [0.93, 7.786, 26.126], [-1.574, 11.117, 26.198], [0.085, 1.98, 26.136], [-2.409, 5.313, 26.143], [0.499, 4.883, 26.277], [-1.992, 8.207, 26.259], [-4.486, 11.527, 26.26], [-2.81, 2.397, 26.262], [-5.323, 5.721, 26.262]]}, "structure_relaxed_in_r2scan": {"lattice_angstrom": [[4.154, 8.308, 0.0], [-8.308, 4.154, 0.0], [-1.592, 4.552, 44.535]], "species": ["Al", "Al", "Al", "Al", "Al", "Al", "Al", "Al", "Al", "Al", "Al", "Al", "Al", "Al", "Al", "Zr", "Zr", "Zr", "Zr", "Zr", "As", "As", "As", "As", "As", "Zr", "As", "In", "In", "In", "In", "In", "As", "As", "As", "As", "As", "Ga", "Ga", "Ga", "Ga", "Ga", "As", "As", "As", "As", "As", "In", "In", "In", "In", "In", "As", "As", "As", "As", "As", "Ga", "Ga", "Ga", "Ga", "Ga", "As", "As", "As", "As", "As", "In", "In", "In", "In", "In", "As", "As", "As", "As", "As", "Ga", "Ga", "Ga", "Ga", "Ga", "As", "As", "As", "As", "As", "In", "In", "In", "In", "In", "As", "As", "As", "As", "As", "Ga", "Ga", "Zr", "Ga", "Ga", "Ga", "Zr", "As", "As", "As", "As", "Zr", "Al", "Zr", "Zr", "Zr", "Zr", "Al", "Al", "Al", "Al", "Al", "Al", "Al", "Al", "Al", "Al", "Al", "Al", "Al", "Al", "Zr", "Zr", "Zr", "Zr", "Zr", "Al", "Al", "Al", "Al", "Al", "Al", "Al", "Al", "Al", "Al", "Al", "Al", "Al", "Al", "Al", "Al", "Al", "Al", "Al", "Al", "Zr", "Zr", "Zr", "Zr", "Zr", "Al", "Al", "Al", "Al", "Al", "Al", "Al", "Al", "Al", "Al", "Zr", "Zr", "Zr", "Zr", "Zr", "Al", "Al", "Al", "Al", "Al"], "cartesian_positions_angstrom": [[-1.773, 5.21, -16.214], [1.364, 4.811, -16.232], [-4.574, 5.698, -16.183], [-1.328, 8.332, -16.187], [1.764, 7.9, -16.195], [-2.074, 2.429, -16.174], [-5.001, 2.839, -16.178], [0.839, 2.003, -16.196], [-3.737, 11.559, -16.161], [-4.11, 8.65, -16.161], [-0.019, 6.522, -14.788], [-3.348, 3.98, -14.188], [-5.703, 7.428, -14.267], [-2.524, 9.926, -14.123], [-0.832, 0.884, -14.198], [-2.785, 6.887, -13.948], [-0.294, 3.782, -13.912], [-6.31, 4.621, -13.926], [2.855, 6.259, -13.897], [0.348, 9.247, -13.835], [-4.847, 2.991, -12.366], [-3.777, 11.685, -12.117], [1.828, 4.44, -12.06], [-1.88, 8.321, -11.885], [-2.017, 4.403, -11.921], [0.011, 6.42, -11.947], [2.031, 8.35, -11.853], [-6.157, 6.024, -11.067], [-2.085, 10.367, -10.197], [-2.0, 2.26, -10.229], [-2.282, 6.293, -10.015], [2.194, 6.225, -9.982], [0.232, 2.067, -8.861], [-0.049, 6.236, -8.575], [-4.471, 6.223, -8.722], [-4.117, 2.076, -8.63], [-4.063, 10.342, -8.474], [-4.156, 4.173, -7.304], [-4.191, 8.207, -7.224], [0.029, 0.107, -7.321], [0.008, 4.049, -7.352], [0.026, 8.339, -7.242], [-6.223, 4.16, -5.92], [2.036, 4.149, -5.907], [2.118, 8.317, -5.922], [-2.067, 4.149, -5.949], [-2.077, 8.296, -5.913], [-2.077, 10.385, -4.323], [-6.231, 6.231, -4.323], [2.077, 6.231, -4.323], [-2.077, 2.077, -4.323], [-2.077, 6.231, -4.323], [-4.154, 2.077, -2.726], [-4.154, 6.231, -2.726], [-4.154, 10.385, -2.726], [0.0, 2.077, -2.726], [0.0, 6.231, -2.726], [-4.154, 4.154, -1.363], [-4.154, 8.308, -1.363], [0.0, 0.0, -1.363], [0.0, 4.154, -1.363], [0.0, 8.308, -1.363], [-6.231, 4.154, 0.0], [2.077, 4.154, 0.0], [2.077, 8.308, 0.0], [-2.077, 4.154, 0.0], [-2.077, 8.308, 0.0], [-2.077, 10.385, 1.597], [-6.231, 6.231, 1.597], [2.077, 6.231, 1.597], [-2.077, 2.077, 1.597], [-2.077, 6.231, 1.597], [-4.154, 2.077, 3.195], [-4.154, 6.231, 3.195], [-4.154, 10.385, 3.195], [0.0, 2.077, 3.195], [0.0, 6.231, 3.195], [-4.154, 4.154, 4.557], [-4.154, 8.308, 4.557], [0.0, 0.0, 4.557], [0.0, 4.154, 4.557], [0.0, 8.308, 4.557], [-6.214, 4.221, 5.921], [2.084, 4.198, 5.924], [2.077, 8.286, 5.913], [-2.098, 4.218, 5.927], [-2.08, 8.341, 5.931], [-2.14, 2.092, 7.436], [-6.14, 6.303, 7.55], [-2.08, 10.47, 7.516], [2.159, 6.251, 7.583], [-2.096, 6.283, 7.579], [-0.027, 1.832, 8.91], [0.028, 6.34, 9.168], [-4.088, 9.675, 9.096], [-0.026, 10.04, 9.155], [-4.107, 6.143, 9.281], [-0.034, 4.086, 9.898], [-4.054, 3.918, 10.246], [-2.111, 9.909, 10.935], [-0.272, 7.563, 11.387], [-5.045, 10.198, 11.387], [-3.64, 7.224, 11.571], [0.03, 1.899, 11.617], [-1.938, 3.898, 11.643], [-6.301, 7.996, 11.657], [2.168, 8.425, 11.631], [-6.304, 4.156, 11.655], [-1.919, 8.189, 13.591], [-2.544, 5.348, 13.637], [-5.488, 5.928, 13.622], [-2.606, 2.21, 13.666], [-4.336, 11.707, 13.637], [0.354, 4.787, 13.703], [-5.598, 2.74, 13.698], [-4.857, 8.789, 13.798], [0.94, 7.657, 13.792], [0.098, 2.001, 14.332], [-4.066, 4.058, 15.62], [2.179, 6.136, 15.701], [-0.303, 9.433, 15.702], [-0.806, 6.53, 15.695], [-3.186, 9.898, 15.686], [-3.67, 6.997, 15.683], [-1.286, 3.732, 15.766], [-6.834, 4.372, 15.758], [-6.462, 7.522, 15.774], [2.521, 8.946, 15.807], [0.476, 4.906, 17.708], [-1.988, 8.206, 17.685], [-4.461, 11.516, 17.718], [-2.85, 2.389, 17.705], [-5.296, 5.729, 17.702], [-2.43, 5.315, 17.877], [-4.886, 8.64, 17.879], [0.908, 7.786, 17.897], [-1.558, 11.108, 17.867], [0.088, 1.979, 17.833], [-1.173, 3.641, 19.929], [-3.658, 6.965, 19.932], [2.161, 6.135, 19.936], [-0.339, 9.46, 19.94], [-6.971, 4.477, 19.928], [-0.755, 6.552, 19.932], [-3.23, 9.872, 19.933], [2.577, 9.036, 19.939], [-4.077, 4.053, 19.933], [-6.568, 7.382, 19.929], [0.495, 4.886, 22.013], [-1.998, 8.21, 22.031], [-4.486, 11.534, 22.024], [-2.827, 2.394, 22.023], [-5.322, 5.717, 22.016], [-2.416, 5.302, 22.158], [-4.907, 8.627, 22.155], [0.915, 7.799, 22.155], [-1.582, 11.118, 22.163], [0.08, 1.979, 22.154], [2.16, 6.131, 24.14], [-0.341, 9.461, 24.162], [-6.986, 4.458, 24.159], [-1.164, 3.641, 24.147], [-3.657, 6.966, 24.148], [-6.569, 7.38, 24.141], [-0.749, 6.549, 24.143], [-3.237, 9.876, 24.158], [2.573, 9.041, 24.148], [-4.081, 4.047, 24.16], [-4.912, 8.618, 26.149], [0.913, 7.789, 26.149], [-1.572, 11.122, 26.198], [0.088, 1.978, 26.155], [-2.421, 5.296, 26.152], [0.486, 4.887, 26.284], [-1.995, 8.192, 26.26], [-4.502, 11.526, 26.255], [-2.812, 2.396, 26.279], [-5.322, 5.731, 26.278]]}}], "notes_on_the_results": {"notes": ["in cells 1 and 2 the two interfaces together are rich in the semiconductor's anions, as the search could choose among a face's endings and add atoms; a real contact with fewer to draw on could have another barrier", "at electron barriers under 0.17 eV the Fermi level is inside r²SCAN's own conduction band, whose electrons may hold the barrier up", "the search could add or remove atoms at the chemical potentials given, as if from a reservoir, and the interface energy includes what that gained; had the two crystals been their only source, with pure elements left over or the alloy's proportions shifted, the same cells would give 1.44 J/m², or less if those elements reacted in turn", "along (001) this ordered alloy is a stack of pure planes, and the search tried only three of each face's four endings, so which parent compound's layer meets the contact, and a surplus of up to a plane, may come from that limit or from only a slight preference", "the calculated gap is 0.2 to 0.4 eV narrower than the measured one"]}, "run_times": ["structure search with the learned potential PET-MAD, 2 runs (125 to 178 atoms): 678 to 995 s each on 16 vCPUs (AMD EPYC).", "r²SCAN relaxation in our DFT code, 2 runs (125 to 178 atoms): 179 to 265 s each on 16 vCPUs (AMD EPYC).", "r²SCAN single point in our DFT code (125 atoms): 535 s on 16 vCPUs (AMD EPYC).", "r²SCAN single point in our DFT code (178 atoms): 177 s on 60 vCPUs (AMD EPYC)."]}